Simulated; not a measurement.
{"material": "amorphous Ti₄₉Hf₂₈Ta₂₃ oxide", "nominal_atomic_percent": {"Hf": 8.99, "O": 67.9, "Ta": 7.38, "Ti": 15.73}, "how_its_cells_were_made": "The learned potential PET-MAD-S 1.6 cooled 6 melts of about 100 atoms (starting temperature 3600 to 4400 K) at 80 to 97 K/ps, with its pressure corrected to DFT's, to 45% of their starting temperature, and then to 300 K in a few ps. VASP, in r²SCAN+rVV10 without spin, then relaxed each glass's atoms and volume at 0 K. Springs kept the hot anions from pairing. So fast a quench leaves more disorder than a real glass has, and the composition may really crystallise or unmix.", "cell": "Number 2 of 6. One cell's values scatter about the glass's.", "atoms_in_the_cell": {"Hf": 9, "O": 70, "Ta": 8, "Ti": 16}, "structure": {"method": "A learned potential's quench, last relaxed in r²SCAN+rVV10 by our DFT code.", "cubic_cell_side_angstrom": 10.762, "positions_angstrom": {"Hf": [[9.74, 9.54, 6.93], [1.77, 2.84, 9.87], [5.15, 6.77, 2.69], [2.36, 4.15, 6.28], [1.88, 0.34, 7.11], [7.6, 4.06, 6.36], [6.23, 0.78, 2.24], [7.07, 3.13, 9.89], [10.48, 6.45, 6.11]], "O": [[7.18, 4.94, 0.28], [8.81, 5.38, 5.44], [9.61, 6.46, 1.9], [2.96, 2.83, 2.59], [9.88, 0.24, 0.16], [10.66, 6.3, 4.04], [3.98, 5.6, 4.17], [10.17, 10.05, 2.91], [0.71, 2.52, 0.95], [6.46, 2.58, 1.02], [0.42, 7.98, 7.67], [1.74, 5.29, 2.38], [7.9, 1.5, 9.19], [7.35, 9.88, 2.84], [8.32, 7.77, 4.13], [10.61, 5.57, 7.99], [8.22, 9.52, 8.41], [4.16, 5.02, 6.91], [6.11, 7.63, 0.91], [0.48, 4.2, 5.49], [6.98, 10.7, 0.51], [7.5, 7.06, 9.53], [5.87, 7.46, 4.53], [6.22, 4.64, 4.97], [2.12, 0.13, 3.47], [10.56, 8.45, 5.29], [9.12, 3.39, 0.15], [6.44, 2.29, 6.39], [0.02, 2.81, 8.82], [3.46, 8.95, 0.25], [4.19, 8.51, 2.89], [1.59, 2.18, 6.35], [8.8, 7.6, 6.94], [8.51, 1.39, 2.18], [9.62, 6.24, 10.2], [4.85, 6.16, 9.45], [7.21, 6.14, 2.46], [1.82, 6.28, 6.15], [4.0, 0.55, 6.51], [1.5, 8.43, 2.9], [8.19, 4.16, 8.4], [0.14, 2.22, 3.4], [1.26, 6.97, 0.6], [5.62, 8.66, 9.0], [9.05, 2.71, 5.89], [0.17, 10.61, 8.17], [5.18, 4.68, 2.18], [3.76, 3.01, 5.2], [5.47, 3.43, 8.83], [5.58, 2.4, 3.53], [2.48, 3.81, 8.21], [3.33, 4.03, 10.57], [3.05, 9.5, 8.17], [1.74, 0.18, 0.97], [2.08, 9.35, 5.88], [0.42, 8.81, 10.07], [6.25, 9.12, 6.57], [2.08, 1.02, 9.15], [8.64, 4.01, 2.79], [0.16, 0.27, 5.63], [2.37, 6.83, 8.84], [8.67, 8.61, 0.79], [5.8, 0.06, 4.42], [3.82, 6.53, 1.06], [6.63, 6.09, 7.03], [5.56, 0.39, 8.66], [4.25, 7.58, 6.66], [8.37, 10.1, 5.54], [4.38, 0.27, 1.89], [0.91, 4.82, 10.22]], "Ta": [[0.56, 7.0, 9.46], [8.07, 6.89, 0.62], [2.49, 7.86, 7.07], [5.14, 1.59, 5.37], [7.07, 9.18, 4.64], [7.14, 7.74, 7.87], [3.06, 9.67, 1.96], [9.9, 4.32, 9.34]], "Ti": [[4.17, 4.65, 8.81], [0.65, 10.57, 10.09], [6.93, 4.18, 1.9], [4.22, 3.78, 3.49], [4.82, 9.84, 7.7], [9.66, 2.72, 1.87], [8.78, 6.11, 3.65], [8.94, 10.26, 1.62], [0.66, 9.71, 4.28], [4.73, 7.68, 10.47], [1.63, 1.6, 2.37], [7.17, 10.69, 9.46], [2.39, 5.44, 0.73], [5.2, 6.05, 5.68], [10.7, 2.43, 5.33], [0.67, 6.82, 2.44]]}}, "density": {"method": "The volume that VASP's r²SCAN+rVV10 gave after the learned potential's quench.", "known_error": "It was 4% from the measured density (root mean square) in 45 oxide glasses and dense films.", "g_per_cm3": 6.58}, "thermal_conductivity": {"method": "Calculated by the harmonic theory of Allen and Feldman, in r²SCAN+rVV10 without spin, by our plane-wave PAW DFT code. That relaxed the cell's atoms again at its volume, to 0.003 eV/Å, and found its force constants by perturbation theory, at 500 eV and Γ. They were interpolated to 4×4×4 wavevectors, with the long-ranged forces of the Born charges. A mode's diffusivity sums its couplings to the others by the heat flux, and we gave that sum's delta function a Gaussian's standard deviation of 1.2 meV, which is four spacings of the lower half of the modes. The modes have Bose–Einstein statistics, and the structure is frozen at every temperature. Anharmonicity, the long free paths of sound waves, any electrons' heat and a film's interfaces are left out.", "known_error": "It usually reads low, and it failed its check on films. For about 55 bulk oxide glasses at room temperature, it gave a median 0.8 of the measured value, and 0.65 to 1.1 for eight in ten. About a quarter of those were measured as diffusivities, which we multiplied by our own heat capacities. For 19 oxide and nitride films the median was 0.8 too, but that range was 0.5 to 1.6, and it predicted the changes between one laboratory's films no better than assuming none. In–Zn and In–Ga–Zn oxides read 0.45 to 0.75, and no oxide of Hf or Zr could be checked. Other temperatures are nearly unchecked, and the cold values can be much lower still, as Si₃N₄'s was at 100 K.", "at_300_k_w_per_m_k": 0.869, "along_x_y_and_z_at_300_k_w_per_m_k": [0.886, 0.857, 0.865], "by_temperature_w_per_m_k": {"100 K": 0.392, "150 K": 0.566, "200 K": 0.699, "250 K": 0.797, "300 K": 0.869, "400 K": 0.962, "500 K": 1.02, "600 K": 1.05}}, "dielectric_response": {"method": "Perturbation theory in r²SCAN+rVV10 by our DFT code, on a shifted 2×2×2 mesh, with the ions' part from the harmonic modes at Γ. One soft mode can dominate that part in a cell.", "known_error": "These weren't themselves checked against measurements. In 356 oxide cells both constants were a median 2% above those of a method in VASP, whose static constant erred by about 25% against measured oxides. That one was 1.6 to 1.8 times too high for five of nine films with much La or Zr, and only 0.4 to 0.6 of the four highest measured constants, those of Nb₂O₅, SrTa₂O₆, LaLuO₃ and a bismuth borate.", "electronic_dielectric_constant": 4.91, "static_dielectric_constant": 22.6, "mean_born_charges_e": {"Hf": 5.45, "O": -2.59, "Ta": 6.33, "Ti": 5.09}}, "run_times": ["r²SCAN+rVV10 relaxation, perturbation theory with a field and Allen–Feldman sums in our DFT code (103 atoms): 706 s on 16 vCPUs (AMD EPYC)."]}